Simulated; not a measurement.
{"formula": "KZnSb", "space_group": "P-6m2", "property": "piezoelectric response", "method": {"name": "r²SCAN+rVV10, from the Berry phases and stresses of strained cells, the Born charges and the vibrations at Γ, at 0 K, with the response to a field in r²SCAN", "program": "dft", "known_error": "In our tests of r²SCAN on three crystals like wurtzite, d₃₃ was 2 to 20% from the measured one, and a soft crystal's coefficients, or those whose electrons' and atoms' parts largely cancel, can be much further off."}, "notes": ["The coefficients are the independent ones of one domain, in Voigt's notation, with x along a and y in the plane of a and b. e is for a held strain, and d for a free crystal. Both change sign in the inverted crystal.", "The values leave out spin–orbit coupling.", "The remaining notes are on the crystal's structure and ground state.", "A real form can lie above another if it is made at high pressure or temperature. DFT can also misrank two forms, as r²SCAN puts rutile above anatase, and hcp Co above bcc.", "Without spin–orbit coupling, a narrow gap in r²SCAN+rVV10 of a compound of Sb, Te, Hg or Tl can be too wide as well as too narrow.", "With spin–orbit coupling a gap in r²SCAN+rVV10 is usually too narrow, so it needn't be nearer the real one than the gap without."], "caution": "Some of these results are doubtful; see the notes after them.", "structure": {"cell": {"a": 4.493, "c": 5.282}, "sites": [["K", "1a", 0, 0, 0], ["Zn", "1d", "1/3", "2/3", 0.5], ["Sb", "1f", "2/3", "1/3", 0.5]], "relaxed_in": "r²SCAN+rVV10", "starting_structure": "a calculated one from the Materials Project"}, "values": {"largest_longitudinal_e_C_per_m2": 0.17, "largest_longitudinal_d_pC_per_N": 2.6, "largest_shear_d_pC_per_N": 5.3, "size_of_hydrostatic_d_pC_per_N": 0.0, "largest_longitudinal_g_mV_m_per_N": 19.5, "largest_thickness_coupling_k2_percent": 0.2, "largest_shear_thickness_coupling_k2_percent": 0.7, "largest_clamped_film_e31f_C_per_m2": 0.23, "largest_harvesting_figure_GPa": 0.39, "e_C_per_m2": {"e22": -0.17}, "d_pC_per_N": {"d22": -2.6}, "elastic_constants_GPa": {"C11": 95.4, "C12": 29.4, "C13": 6.0, "C33": 37.7, "C44": 11.3}}, "ground_state": {"method": "r²SCAN+rVV10", "program": "dft", "energy_above_hull_meV_per_atom": 13, "magnetic_order": "none"}, "notes_on_the_results": {"notes": ["The longitudinal e is largest in size along the lattice's [1 −1 0], at −0.17 C/m². Of that, −0.46 comes from the electrons with the atoms held, and +0.29 from the atoms' shifts, to which the vibration at 215 cm⁻¹ (65% Zn and 35% Sb, by kinetic energy) gives +0.32.", "A plate's most nearly longitudinal thickness vibration has a coupling k² of up to 0.2%, with the plate's normal along the lattice's [1 −1 0]. Along it, the static permittivity with the cell held is 15.2, and the stiffness against stretching is 95 GPa. A shear thickness vibration's k² is up to 0.7%, with the normal along a. Its motion is along (x, y, z) = (0.00, 1.00, 0.00), with an e of 0.17 C/m² in size and a stiffness at zero field of 33.0 GPa. The static permittivity along that normal is 15.2.", "In a film that its substrate holds in the plane, the transverse coefficient e₃₁,f, which is the charge on its faces for a stretch in the plane, is up to 0.23 C/m² in size, with the film's normal along the lattice's [1 −1 0]. With that normal, e₃₁,f is +0.23 C/m² for a stretch along (x, y, z) = (0.50, 0.87, 0.00), against +0.01 for one across that. Of the +0.23, +0.60 comes from the electrons with the atoms held, and −0.37 from the atoms' shifts, to which the vibration at 215 cm⁻¹ (65% Zn and 35% Sb, by kinetic energy) gives −0.42. The harvesting figure e₃₁,f²/ε is up to 0.39 GPa, with the normal along the lattice's [1 −1 0], where the film's relative permittivity is 15.2.", "In size, the largest longitudinal d is 2.6 pC/N, along the lattice's [1 −1 0]. The largest voltage coefficient g of a plate with electrodes on its faces, which is d over the free crystal's permittivity, both along its normal, is 19.5 mV m/N, along the lattice's [1 −1 0]. The largest shear coefficient of any cut is 5.3 pC/N in size, with the field along a, and the shear in a plane that contains the field. The crystal isn't polar, so an equal pressure on all sides gives no polarisation.", "The electrons' and the atoms' parts largely cancel, so e and the figures that follow from it are rough.", "A run warned that its k-mesh is coarse for the Berry phase, since the states at two neighbouring points overlap by only 0.80. So e and the figures that follow from it may be off, by an amount that we haven't tested.", "The remaining notes are on the crystal's structure and ground state.", "The crystal lies 13 meV per atom above another structure of this formula, a measured one (COD 7221375) in space group P6_3/mmc."]}, "run_times": {"this_property": ["r²SCAN+rVV10 finite-difference Γ-point phonons with their ground state (3 atoms, 294 k-points): 59 s on 4 vCPUs (Intel Xeon).", "r²SCAN DFPT permittivity and Born charges with their ground state (3 atoms, 294 k-points, 968-point k-mesh for the density and further k-points of its own for the field's response): 1.8 min on 4 vCPUs (Intel Xeon).", "r²SCAN+rVV10 single point with Berry-phase polarisation, 5 runs (3 atoms, 448 k-points): 10 to 19 s each on 4 vCPUs (Intel Xeon), summing to 69 s.", "Together these used 16 vCPU-minutes."]}}